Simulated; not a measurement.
{"material": "monolayer MoS₂ on TaSe₂", "family": "contacts to monolayer semiconductors", "design": {"channel": "MoS2", "contact": "TaSe2", "face": null}, "system": "monolayer MoS₂ on TaSe₂", "channel": "MoS₂", "contact": "TaSe₂", "contact_structure": "2H", "contact_face": "(0001)", "method": "One unstrained sheet on a slab of the contact, relaxed in r²SCAN+rVV10 by our DFT code, with 0.1 eV of Gaussian smearing, from a structure that the learned potential PET-MAD had chosen and relaxed. The free sheet's HSE06 band edges, with spin–orbit shifts from r²SCAN in VASP, are placed by the electrostatic potential at the sheet's innermost atoms. The values are the cells' weighted mean.", "check_against_measurements": {"summary": "Against published spectra of 18 monolayers on clean conductors (such as those of Bruix et al.), hole barriers were 0.20 eV off (root mean square, and 0.64 at worst), and the change from one channel to another 0.13 eV off, while three monolayer transistors' electron barriers (Xing et al. and Liu et al.) were 0.16 to 0.63 eV under the calculated ones. The change from one contact to another is much less sure: in those spectra it was 0.23 eV off, no better than predicting no change (0.20), and in devices, mostly of thicker flakes that were calculated as one sheet, it was 0.34 eV off against 0.42, a gain that rests on one laboratory's series, with only 5 of 14 large calculated changes measured at half their size or more. One more measured contact gave no result, as its relaxation didn't settle. A later comparison, with one spectrum each of MoSSe, WSSe, PtTe₂, phosphorene, arsenene and PbI₂ (such as that of Sakano et al.), was worse: their hole barriers were 0.38 eV off (0.73 for phosphorene), and a change of channel 0.41 eV, against 0.73 for predicting none. Beyond those, only the dichalcogenides of Mo and W, PtSe₂, InSe and GaSe were compared. The other properties, the metallic compounds and most of the other contacts weren't.", "properties": {"electron barrier": {"bar": "missed, with an error of 0.23 eV in a change of contact in spectra, against 0.20 for predicting no change, though it met the bar in devices and, over all the spectra, for a change of channel", "least_change_taken_as_resolved": "0.45 eV"}, "hole barrier": {"bar": "missed, with an error of 0.23 eV in a change of contact in spectra, against 0.20 for predicting no change, though it met the bar in devices and, over all the spectra, for a change of channel", "least_change_taken_as_resolved": "0.45 eV"}}, "failed": {"a barrier's change between two contacts, against spectra": "an error in a change of 0.23 eV, against a bar of 0.40 and 0.20 for predicting no change, though it beat that against devices"}}, "limits": "This is an ideal, clean and static contact to an undoped sheet, unlike a metal that is evaporated straight onto one. The free sheet's edges are moved rigidly, which leaves out the contact's screening of the gap and the mixing of their states. Barriers read from transistors can be far lower. Only pure Fe, Co and Ni have spin, and no charge density wave is looked for. The sheet can shift one thin slab's work function by up to about 0.3 eV.", "definitions": "The electron barrier is the sheet's conduction edge less the Fermi level, and the hole barrier the Fermi level less its valence edge. The spacing is between the two facing planes of atoms. The work of separation parts the two without letting either relax.", "free_sheet": {"structure": "2H", "lattice_A": [3.172, 3.172], "ionisation_energy_eV": 6.305, "electron_affinity_eV": 4.228}, "values": {"electron_barrier_eV": 1.324, "hole_barrier_eV": 0.754, "work_function_of_slab_underside_eV": 5.624, "vacuum_level_change_on_adding_sheet_eV": -0.066, "rigid_work_of_separation_J_per_m2": 0.301, "spacing_between_outer_planes_A": 3.372}, "cells": [{"contact_thickness": "2 layers", "contact_strains": [0.0016, 0.0016], "area_A2": 165.59, "weight": 1, "values": {"electron_barrier_eV": 1.324, "hole_barrier_eV": 0.754, "work_function_of_slab_underside_eV": 5.624, "vacuum_level_change_on_adding_sheet_eV": -0.066, "rigid_work_of_separation_J_per_m2": 0.301, "spacing_between_outer_planes_A": 3.372}, "largest_force_eV_per_A": 0.043, "structure_from_learned_potential": {"cell_A": [[-1.586, -13.736, 0.0], [11.103, -8.242, 0.0], [0.0, 0.0, 30.441]], "symbols": ["Mo", "S", "S", "Mo", "S", "S", "Mo", "S", "S", "Mo", "S", "S", "Mo", "S", "S", "Mo", "S", "S", "Mo", "S", "S", "Mo", "S", "S", "Mo", "S", "S", "Mo", "S", "S", "Mo", "S", "S", "Mo", "S", "S", "Mo", "S", "S", "Mo", "S", "S", "Mo", "S", "S", "Mo", "S", "S", "Mo", "S", "S", "Mo", "S", "S", "Mo", "S", "S", "Se", "Se", "Se", "Se", "Se", "Se", "Se", "Se", "Se", "Se", "Se", "Se", "Se", "Se", "Se", "Se", "Ta", "Ta", "Ta", "Ta", "Ta", "Ta", "Ta", "Ta", "Ta", "Ta", "Ta", "Ta", "Ta", "Ta", "Ta", "Ta", "Se", "Se", "Se", "Se", "Se", "Se", "Se", "Se", "Se", "Se", "Se", "Se", "Se", "Se", "Se", "Se", "Se", "Se", "Se", "Se", "Se", "Se", "Se", "Se", "Se", "Se", "Se", "Se", "Se", "Se", "Se", "Se", "Ta", "Ta", "Ta", "Ta", "Ta", "Ta", "Ta", "Ta", "Ta", "Ta", "Ta", "Ta", "Ta", "Ta", "Ta", "Ta", "Se", "Se", "Se", "Se", "Se", "Se", "Se", "Se", "Se", "Se", "Se", "Se", "Se", "Se", "Se", "Se"], "positions_A": [[10.319, -30.829, 21.884], [10.316, -28.997, 23.441], [10.319, -28.997, 20.326], [8.729, -28.086, 21.884], [8.73, -26.251, 23.44], [8.729, -26.257, 20.332], [7.145, -25.335, 21.884], [7.144, -23.502, 23.439], [7.152, -23.503, 20.33], [15.073, -33.575, 21.882], [15.074, -31.744, 23.438], [15.078, -31.742, 20.324], [13.489, -30.83, 21.881], [13.487, -28.998, 23.44], [13.483, -28.994, 20.328], [11.901, -28.081, 21.884], [11.901, -26.249, 23.44], [11.904, -26.246, 20.328], [10.316, -25.335, 21.882], [10.316, -23.503, 23.439], [10.316, -23.504, 20.324], [8.732, -22.587, 21.882], [8.728, -20.755, 23.44], [8.729, -20.751, 20.326], [7.142, -19.841, 21.882], [7.144, -18.009, 23.439], [7.146, -18.011, 20.326], [16.662, -30.831, 21.881], [16.66, -28.998, 23.439], [16.659, -28.999, 20.326], [15.074, -28.085, 21.884], [15.075, -26.25, 23.441], [15.077, -26.251, 20.336], [13.489, -25.334, 21.884], [13.488, -23.502, 23.439], [13.493, -23.501, 20.327], [11.901, -22.59, 21.882], [11.901, -20.756, 23.44], [11.897, -20.756, 20.333], [10.314, -19.839, 21.884], [10.316, -18.006, 23.44], [10.323, -18.003, 20.332], [8.73, -17.092, 21.882], [8.728, -15.261, 23.44], [8.728, -15.259, 20.326], [7.143, -14.346, 21.882], [7.142, -12.513, 23.44], [7.143, -12.508, 20.333], [16.663, -25.336, 21.883], [16.66, -23.503, 23.44], [16.662, -23.503, 20.326], [15.076, -22.588, 21.883], [15.074, -20.756, 23.44], [15.074, -20.757, 20.325], [13.488, -19.843, 21.884], [13.49, -18.009, 23.44], [13.492, -18.014, 20.329], [6.982, -16.483, 16.861], [4.203, -14.424, 16.858], [1.442, -12.356, 16.848], [-1.347, -10.31, 16.852], [7.387, -13.058, 16.848], [4.606, -10.99, 16.858], [1.819, -8.924, 16.855], [-0.948, -6.863, 16.858], [7.763, -9.615, 16.855], [5.006, -7.556, 16.859], [2.231, -5.502, 16.854], [-0.549, -3.424, 16.853], [8.179, -6.175, 16.855], [5.394, -4.118, 16.839], [2.618, -2.063, 16.86], [-0.152, -0.005, 16.859], [8.169, -14.896, 15.198], [5.397, -12.826, 15.204], [2.63, -10.746, 15.2], [-0.169, -8.694, 15.202], [8.567, -11.44, 15.202], [5.78, -9.382, 15.198], [3.02, -7.339, 15.201], [0.247, -5.262, 15.205], [8.962, -8.016, 15.206], [6.194, -5.96, 15.2], [3.4, -3.887, 15.197], [0.641, -1.829, 15.197], [7.778, -18.305, 15.199], [5.004, -16.245, 15.199], [2.216, -14.2, 15.202], [-0.552, -12.145, 15.201], [6.98, -16.484, 13.536], [4.203, -14.42, 13.544], [1.434, -12.359, 13.546], [-1.344, -10.305, 13.544], [7.38, -13.05, 13.547], [4.604, -10.993, 13.542], [1.82, -8.926, 13.543], [-0.948, -6.863, 13.544], [7.772, -9.613, 13.545], [4.999, -7.552, 13.538], [2.224, -5.499, 13.544], [-0.553, -3.433, 13.545], [8.175, -6.181, 13.546], [5.395, -4.12, 13.547], [2.62, -2.058, 13.537], [-0.16, 0.001, 13.543], [6.345, -14.652, 10.314], [3.569, -12.592, 10.314], [0.793, -10.531, 10.314], [9.12, -16.713, 10.314], [6.741, -11.218, 10.314], [3.965, -9.158, 10.314], [1.19, -7.097, 10.314], [9.517, -13.279, 10.314], [7.138, -7.784, 10.314], [4.362, -5.724, 10.314], [1.586, -3.663, 10.314], [9.913, -9.844, 10.314], [5.948, -18.086, 10.314], [3.172, -16.026, 10.314], [0.396, -13.965, 10.314], [8.724, -20.147, 10.314], [8.327, -14.881, 8.666], [5.552, -12.821, 8.666], [2.776, -10.76, 8.666], [0.0, -8.7, 8.666], [8.724, -11.447, 8.666], [5.948, -9.387, 8.666], [3.172, -7.326, 8.666], [0.396, -5.266, 8.666], [9.12, -8.013, 8.666], [6.345, -5.952, 8.666], [3.569, -3.892, 8.666], [0.793, -1.832, 8.666], [7.931, -18.315, 8.666], [5.155, -16.255, 8.666], [2.379, -14.194, 8.666], [-0.396, -12.134, 8.666], [6.345, -14.652, 7.0], [3.569, -12.592, 7.0], [0.793, -10.531, 7.0], [9.12, -16.713, 7.0], [6.741, -11.218, 7.0], [3.965, -9.158, 7.0], [1.19, -7.097, 7.0], [9.517, -13.279, 7.0], [7.138, -7.784, 7.0], [4.362, -5.724, 7.0], [1.586, -3.663, 7.0], [9.913, -9.844, 7.0], [5.948, -18.086, 7.0], [3.172, -16.026, 7.0], [0.396, -13.965, 7.0], [8.724, -20.147, 7.0]]}, "structure_after_dft": {"cell_A": [[-1.586, -13.736, 0.0], [11.103, -8.242, 0.0], [0.0, 0.0, 30.441]], "symbols": ["Mo", "S", "S", "Mo", "S", "S", "Mo", "S", "S", "Mo", "S", "S", "Mo", "S", "S", "Mo", "S", "S", "Mo", "S", "S", "Mo", "S", "S", "Mo", "S", "S", "Mo", "S", "S", "Mo", "S", "S", "Mo", "S", "S", "Mo", "S", "S", "Mo", "S", "S", "Mo", "S", "S", "Mo", "S", "S", "Mo", "S", "S", "Mo", "S", "S", "Mo", "S", "S", "Se", "Se", "Se", "Se", "Se", "Se", "Se", "Se", "Se", "Se", "Se", "Se", "Se", "Se", "Se", "Se", "Ta", "Ta", "Ta", "Ta", "Ta", "Ta", "Ta", "Ta", "Ta", "Ta", "Ta", "Ta", "Ta", "Ta", "Ta", "Ta", "Se", "Se", "Se", "Se", "Se", "Se", "Se", "Se", "Se", "Se", "Se", "Se", "Se", "Se", "Se", "Se", "Se", "Se", "Se", "Se", "Se", "Se", "Se", "Se", "Se", "Se", "Se", "Se", "Se", "Se", "Se", "Se", "Ta", "Ta", "Ta", "Ta", "Ta", "Ta", "Ta", "Ta", "Ta", "Ta", "Ta", "Ta", "Ta", "Ta", "Ta", "Ta", "Se", "Se", "Se", "Se", "Se", "Se", "Se", "Se", "Se", "Se", "Se", "Se", "Se", "Se", "Se", "Se"], "positions_A": [[10.323, -30.827, 21.788], [10.319, -28.996, 23.342], [10.32, -28.997, 20.225], [8.73, -28.086, 21.785], [8.732, -26.254, 23.343], [8.726, -26.259, 20.236], [7.145, -25.335, 21.791], [7.149, -23.5, 23.343], [7.155, -23.504, 20.236], [15.071, -33.571, 21.786], [15.076, -31.741, 23.34], [15.079, -31.741, 20.224], [13.491, -30.828, 21.783], [13.486, -28.996, 23.34], [13.482, -28.993, 20.228], [11.901, -28.077, 21.784], [11.902, -26.246, 23.341], [11.903, -26.242, 20.229], [10.315, -25.334, 21.784], [10.318, -23.503, 23.34], [10.317, -23.504, 20.223], [8.735, -22.584, 21.785], [8.728, -20.753, 23.342], [8.729, -20.75, 20.226], [7.142, -19.841, 21.783], [7.146, -18.009, 23.339], [7.146, -18.012, 20.226], [16.664, -30.829, 21.784], [16.66, -28.998, 23.34], [16.658, -29.001, 20.226], [15.073, -28.083, 21.786], [15.076, -26.25, 23.343], [15.076, -26.252, 20.24], [13.491, -25.331, 21.786], [13.492, -23.5, 23.34], [13.496, -23.499, 20.228], [11.903, -22.589, 21.784], [11.899, -20.758, 23.343], [11.894, -20.756, 20.238], [10.314, -19.836, 21.789], [10.318, -18.003, 23.344], [10.324, -18.0, 20.24], [8.73, -17.09, 21.784], [8.729, -15.261, 23.341], [8.728, -15.259, 20.224], [7.144, -14.343, 21.785], [7.141, -12.511, 23.344], [7.14, -12.505, 20.24], [16.664, -25.335, 21.785], [16.663, -23.503, 23.34], [16.665, -23.503, 20.226], [15.079, -22.586, 21.784], [15.075, -20.756, 23.342], [15.073, -20.756, 20.225], [13.488, -19.844, 21.788], [13.494, -18.01, 23.343], [13.493, -18.017, 20.235], [7.116, -16.495, 16.884], [4.312, -14.422, 16.886], [1.578, -12.373, 16.873], [-1.244, -10.309, 16.875], [7.527, -13.044, 16.869], [4.732, -10.992, 16.8], [1.958, -8.903, 16.878], [-0.82, -6.864, 16.802], [7.893, -9.63, 16.871], [5.116, -7.554, 16.884], [2.362, -5.517, 16.879], [-0.437, -3.416, 16.877], [8.312, -6.161, 16.882], [5.523, -4.116, 16.785], [2.75, -2.047, 16.883], [-0.028, -0.001, 16.802], [8.218, -14.879, 15.196], [5.557, -12.908, 15.206], [2.662, -10.739, 15.201], [0.001, -8.783, 15.204], [8.7, -11.444, 15.199], [5.956, -9.312, 15.195], [3.156, -7.331, 15.199], [0.42, -5.19, 15.208], [9.007, -8.001, 15.206], [6.347, -6.031, 15.201], [3.456, -3.876, 15.2], [0.8, -1.902, 15.195], [7.901, -18.307, 15.198], [5.18, -16.183, 15.2], [2.35, -14.199, 15.202], [-0.371, -12.062, 15.203], [7.114, -16.498, 13.518], [4.315, -14.42, 13.527], [1.571, -12.376, 13.528], [-1.236, -10.304, 13.524], [7.519, -13.036, 13.526], [4.731, -10.995, 13.605], [1.96, -8.908, 13.524], [-0.815, -6.865, 13.607], [7.906, -9.629, 13.527], [5.112, -7.548, 13.517], [2.358, -5.511, 13.53], [-0.44, -3.429, 13.524], [8.31, -6.167, 13.529], [5.524, -4.119, 13.6], [2.759, -2.046, 13.521], [-0.031, 0.005, 13.604], [6.345, -14.652, 10.436], [3.569, -12.592, 10.436], [0.793, -10.531, 10.436], [9.12, -16.713, 10.436], [6.741, -11.218, 10.436], [3.965, -9.158, 10.436], [1.19, -7.097, 10.436], [9.517, -13.279, 10.436], [7.138, -7.784, 10.436], [4.362, -5.724, 10.436], [1.586, -3.663, 10.436], [9.913, -9.844, 10.436], [5.948, -18.086, 10.436], [3.172, -16.026, 10.436], [0.396, -13.965, 10.436], [8.724, -20.147, 10.436], [8.327, -14.881, 8.783], [5.552, -12.821, 8.783], [2.776, -10.76, 8.783], [0.0, -8.7, 8.783], [8.724, -11.447, 8.783], [5.948, -9.387, 8.783], [3.172, -7.326, 8.783], [0.396, -5.266, 8.783], [9.12, -8.013, 8.783], [6.345, -5.952, 8.783], [3.569, -3.892, 8.783], [0.793, -1.832, 8.783], [7.931, -18.315, 8.783], [5.155, -16.255, 8.783], [2.379, -14.194, 8.783], [-0.396, -12.134, 8.783], [6.345, -14.652, 7.118], [3.569, -12.592, 7.118], [0.793, -10.531, 7.118], [9.12, -16.713, 7.118], [6.741, -11.218, 7.118], [3.965, -9.158, 7.118], [1.19, -7.097, 7.118], [9.517, -13.279, 7.118], [7.138, -7.784, 7.118], [4.362, -5.724, 7.118], [1.586, -3.663, 7.118], [9.913, -9.844, 7.118], [5.948, -18.086, 7.118], [3.172, -16.026, 7.118], [0.396, -13.965, 7.118], [8.724, -20.147, 7.118]]}}], "notes_on_the_results": {"notes": ["the contact's top layer has distorted, by up to 0.09 Å, as in a charge density wave that fits this cell or by the sheet's pull, while the slab's bottom was held flat, so the barriers and the step in the vacuum level include any change that this makes in the contact"]}, "run_times": ["starting structure from the learned potential PET-MAD (153 atoms): 59 s on 16 vCPUs (AMD EPYC).", "r²SCAN+rVV10 relaxation in our DFT code (153 atoms): 5,584 s on 60 vCPUs (AMD EPYC).", "r²SCAN+rVV10 single point in our DFT code (153 atoms): 482 s on 60 vCPUs (AMD EPYC).", "r²SCAN+rVV10 single points on the whole and its two parts in our DFT code (153 atoms): 303 s on 60 vCPUs (AMD EPYC)."]}